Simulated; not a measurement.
{"formula": "RbNH2SO3", "space_group": "Pbca", "property": "lattice thermal conductivity", "of": {"temperature_K": 300}, "method": {"name": "the phonons' Boltzmann equation with three-phonon, four-phonon and isotope scattering, and wave-like tunnelling between branches, on forces from r²SCAN", "program": "The DFT code, phono3py 4.13 and FourPhonon 1.3, with our own scripts for the force constants", "known_error": "In our tests near 300 K, some in PBEsol, crystals that were too anharmonic for this method or had imaginary modes came out at 0.3 to 4 times the measured value."}, "notes": ["Wavevectors q are in the reciprocal axes of the conventional cell.", "The remaining notes are on the crystal's structure and ground state.", "The gap in r²SCAN is typically 20 to 30% too narrow, by our tests."], "caution": "Some of these results are doubtful; see the notes after them.", "values": {"conductivity_W_per_m_K": null}, "structure": {"cell": {"a": 7.396, "b": 7.793, "c": 14.524}, "sites": [["Rb", "8c", 0.1294, 0.1433, 0.0831], ["N", "8c", -0.0003, 0.5083, 0.826], ["H", "8c", 0.0821, 0.5336, 0.226], ["H", "8c", 0.0835, 0.6034, 0.8024], ["S", "8c", 0.1243, 0.1552, 0.3624], ["O", "8c", 0.0067, 0.7117, 0.6145], ["O", "8c", 0.225, 0.0912, 0.4416], ["O", "8c", 0.2461, 0.207, 0.2869]], "relaxed_in": "r²SCAN", "starting_structure": "a measured one from the Crystallography Open Database"}, "ground_state": {"method": "r²SCAN", "program": "dft", "energy_above_hull_meV_per_atom": 64, "magnetic_order": "none"}, "notes_on_the_results": {"notes": ["The conductivity isn't settled, since the calculation gives its phonons a mean width of 21.2% of their frequencies, counting none as over 100%, which is too wide for the method, whose limit is 8%. That width may be the method's error, since the crystal has stiff bonds, with phonons up to 3442 cm⁻¹, and where such bonds swing, as in a molecular ion, this method can overstate four-phonon scattering. Without four-phonon scattering, whose calculated rates are unsure once they are so high, the mean width would be 3.5%. The fitted force constants give no imaginary phonon.", "The solution itself came to 0.83 W/(m K), as a mean over directions. That and the figures below may be far off, and count as no values. In our tests, crystals that were too anharmonic mostly came out at 0.4 to 0.9 times their measured conductivities, but CuI at 4 times. The force constants were fitted to the forces in 36 randomly displaced supercells, with Born charges found by perturbation theory with r²SCAN.", "By direction, the solution came to 0.90 W/(m K) along a, 0.82 along b and 0.77 along c.", "The heat capacity is 1.79 MJ/(m³ K). In displacements as large as classical thermal motion's, the cubic forces are 15% of the harmonic ones. The strongest bonds set that figure, which says little of a loosely held atom. Over all the modes, most of which carry little heat, the phonons' widths are on average 21.2% of their frequencies, and would be 3.5% without four-phonon scattering. Four-phonon collisions make 39% of the scattering of those that carry the heat.", "Half of the heat is carried by phonons below 30 cm⁻¹, and nine tenths below 137, in a spectrum that reaches 3442 and whose widest gap runs from 1584 to 3324. Half is carried by free paths of over 4.0 nm, in modes that hold 0.61% of the heat capacity. Half is carried by phonons that are faster than 1.9 km/s, and half by those that live longer than 2.2 ps. These medians follow whichever modes still carry the heat, so more scattering can raise them.", "By frequency, in steps of 50 cm⁻¹ from zero, the shares of the heat are 78, 10, 4, 2, 0, 0, 0, 1 and 3%, with 3% above 450. By branch, counted from the lowest at each wavevector, the first 6 carry 25, 31, 9, 4, 8 and 0%, and the other 186 together 22%.", "These are the 8 modes with the largest shares of the heat on this mesh of 75 wavevectors, each with its number of equivalent wavevectors, its frequency, speed and lifetime, and their joint share: branch 3 at q = (0, 1/5, 0), ×2, 30 cm⁻¹, 3.2 km/s, 3.5 ps, 5.2%; branch 2 at q = (1/5, 1/5, 1/3), ×8, 31 cm⁻¹, 2.0 km/s, 2.8 ps, 4.8%; branch 2 at q = (0, 0, 1/3), ×2, 18 cm⁻¹, 2.3 km/s, 6.1 ps, 4.2%; branch 2 at q = (0, 1/5, 0), ×2, 18 cm⁻¹, 2.1 km/s, 6.5 ps, 4.1%; branch 2 at q = (1/5, 0, 0), ×2, 21 cm⁻¹, 2.1 km/s, 5.9 ps, 4.1%; branch 1 at q = (0, 1/5, 1/3), ×4, 23 cm⁻¹, 1.9 km/s, 3.7 ps, 3.5%; branch 2 at q = (1/5, 1/5, 0), ×4, 26 cm⁻¹, 2.0 km/s, 3.2 ps, 3.3%; branch 1 at q = (0, 1/5, 0), ×2, 17 cm⁻¹, 1.9 km/s, 6.0 ps, 3.0%. The modes nearest Γ also stand for the longer waves that the mesh misses, so their shares, and those of the lowest frequencies, depend on the mesh. The four-phonon rates are sampled at random, so the lifetime and share of a mode that is scattered mostly that way can be far off.", "It would be 24% higher without four-phonon scattering, the same with one isotope of each element, and the same by relaxation times. Tunnelling between modes gives 79% of it, or 0.66 W/(m K), which is left out of the shares of the heat above. Our own correction for the longest sound waves, which phono3py's mesh samples poorly, gives 4% of the conductivity. In grains of 100 nm, whose walls scatter every phonon, it is 0.82 W/(m K), or 99% as much. That includes 0.66 W/(m K) of tunnelling, which was calculated again with the walls' scattering added to the modes' widths. Of the heat in those grains, tunnelling aside, half is carried below 33 cm⁻¹ and nine tenths below 144, and the lowest three branches carry 64%. With tunnelling, the conductivity within such a grain is 0.89 W/(m K) along a, 0.80 along b and 0.76 along c. Tunnelling isn't calculated again for the mean values without four-phonon scattering and with one isotope of each element, but is held at 0.66 W/(m K).", "By the fitted force constants, the lowest optical mode at Γ is 34 cm⁻¹, moving the atoms mostly along b, with 62% of its kinetic energy on Rb, 22% on O and 11% on S; and the lowest mode of the waves that double the cell, at q = (0, 0, 1/2), is 22 cm⁻¹, moving the atoms mostly along b, with 51% of its kinetic energy on Rb, 25% on O and 16% on S. Under 40 cm⁻¹ the fit can be off by tens of cm⁻¹, and can hide a weak instability. A mode can be low because its atoms are heavy, so these shares needn't show which atom is held most loosely.", "At 300 K its phonons are strongly damped. Heat then also shifts their frequencies, which is left out, and can change the value by a third or more. The widths and the four-phonon share may be too high, and the conductivity too low, since the crystal has stiff bonds, with phonons up to 3442 cm⁻¹, and where such bonds swing, as in a molecular ion, this method can overstate four-phonon scattering. Hydrogen's zero-point motion is large, and its effect on the force constants is left out. In our test, r²SCAN gave LiH 1.5 times its measured conductivity, and NaH 3 times a pressed pellet's.", "A separate calculation of its harmonic spectrum, by frozen waves, found no imaginary mode at its own wavevectors."]}, "run_times": {"this_property": ["Drawing of randomly displaced supercells: 9 s on 4 vCPUs (AMD EPYC).", "r²SCAN single point, 40 runs: from 12 s (192 atoms, 2 k-points) to 72 s (256 atoms, 2 k-points) on 16 vCPUs, summing to 23 min.", "r²SCAN DFPT permittivity and Born charges with their ground state (64 atoms, 18 k-points, further k-points of its own for the field's response): 85 s on 16 vCPUs (Intel Xeon).", "phono3py and FourPhonon, phonon Boltzmann transport with three-phonon scattering and randomly sampled four-phonon processes, after a fit of force constants to given forces (64 atoms, 75 three-phonon q-points): 17 min on 16 vCPUs (AMD EPYC).", "Together these used 11 vCPU-hours."]}}